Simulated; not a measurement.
{"formula": "NaSr3PtO6", "space_group": "R-3c", "property": "magnetocrystalline anisotropy and orbital moments", "method": {"name": "r²SCAN with spin–orbit coupling, by second variation with a local stand-in for r²SCAN's exchange–correlation kernel in the spins' response", "program": "dft", "known_error": "On 20 ferromagnetic metals in our tests, given their measured structures and orders, it had the measured easy direction for 15 and the anisotropy constant within a factor of two for 10, but another order can reverse its sign."}, "notes": ["These values belong to the calculated collinear order, which may well not be the real one, and another order would have others.", "The finest k-mesh has 1,024 points, with 171 empty bands and a smearing of 0.1 eV.", "The remaining notes are on the crystal's structure and ground state.", "Without a U, r²SCAN can turn an insulating oxide or halide with moments into a metal.", "The magnetic orders were compared without spin–orbit coupling, which is strong on Pt, and can change which is lowest.", "r²SCAN can give a metal moments that are too large, or that the real one lacks, and can choose the wrong order."], "caution": "The crystal's structure or ground state is in some doubt; see the notes after the results.", "values": {"anisotropy_constant_MJ_per_m3": null}, "structure": {"cell": {"a": 9.624, "c": 11.558}, "sites": [["Na", "6a", 0, 0, 0.25], ["Sr", "18e", 0.3591, 0, 0.25], ["Pt", "6b", 0, 0, 0], ["O", "36f", 0.0233, 0.18, 0.3992]], "relaxed_in": "r²SCAN", "starting_structure": "a calculated one from the Open Quantum Materials Database"}, "ground_state": {"method": "r²SCAN", "program": "dft", "energy_above_hull_meV_per_atom": 0, "magnetic_order": "ferromagnetic"}, "notes_on_the_results": {"notes": ["None of the figures below is given as a value, since it is an oxide or a halide that comes out as a metal, which is often false and then spoils the anisotropy.", "Spin–orbit coupling is added to the collinear state by second variation. In r²SCAN the spin moments within atomic spheres are Pt 0.31, O 0.09 μB. The net spin moment gives μ₀M = 0.07 T.", "The easy axis comes out as c. Spins at right angles to it, along a, cost 18.87 meV per magnetic atom more, so K = 19.57 MJ/m³, to within about 3.69 from the k-points and their smearing.", "Orbital moments within atomic spheres, in second variation, with the spins along c and then along a, and positive where parallel to the atom's spin: Pt 0.251 and 0.136; O 0.021 and 0.015 μB.", "The remaining notes are on the crystal's structure and ground state.", "The Pt ions lie on a symmetry axis and, by a rough count from the net moment, may have their d level partly filled. Uniform strains that split it led to no clearly lower state, but no run started from a Jahn–Teller distortion that alternates from ion to ion. So r²SCAN could have missed a gap that needs such a distortion, or an order of the orbitals or charges.", "The ground state's Fermi level lies about 0.3 eV below a gap of about 2.8 eV, with 2 holes between them for every 22 atoms."]}, "run_times": {"this_property": ["r²SCAN single point with force-theorem magnetic anisotropy, 2 runs (22 atoms, 128 k-points, spin-polarised): 26 s and 80 s (1,024-point k-mesh for the non-self-consistent bands) on 16 vCPUs (AMD EPYC).", "pymatgen, Ewald sums of magnetic dipoles: 1 s on 4 vCPUs (Intel Xeon).", "Together these used 28 vCPU-minutes."]}}